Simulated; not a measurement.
{"formula": "CaFeO2", "space_group": "P-42_1m", "property": "vacancy", "of": {"defect": "Fe vacancy", "charge": 0}, "method": {"name": "r²SCAN+U (U = 2.5 eV on Fe) supercell, relaxed in a fixed cell", "program": "dft", "known_error": ""}, "notes": ["It is in an antiferromagnetic supercell of 64 atoms that repeats every 10.3 Å.", "With a U, the energy of elemental Fe has a shift that is fitted to measured formation enthalpies.", "Only the neutral defect was calculated, though in a crystal with a gap a charged one may cost less.", "The remaining notes are on the crystal's structure and ground state.", "In our tests on oxides, the gap in r²SCAN with a U missed measured ones by 0.5 eV on average, and was about as often too wide as too narrow.", "r²SCAN+U can choose the wrong magnetic order, or give one to a crystal that really has none."], "caution": "Some of these results are doubtful; see the notes after them.", "values": {"formation_energy_with_its_atom_put_in_its_element_eV": 2.29, "element_as": "Fe's fitted energy", "change_of_net_moment_muB": 2.0}, "structure": {"cell": {"a": 5.507, "c": 3.379}, "sites": [["Ca", "2c", 0, 0.5, 0.4164], ["Fe", "2a", 0, 0, 0], ["O", "4e", 0.222, 0.722, 0.8883]], "relaxed_in": "r²SCAN+U (U = 2.5 eV on Fe)", "starting_structure": "a calculated one from the Materials Project"}, "ground_state": {"method": "r²SCAN+U", "program": "dft", "energy_above_hull_meV_per_atom": 35, "magnetic_order": "antiferromagnetic"}, "notes_on_the_results": {"notes": ["Relaxing moves the nearest atoms: 4 O by 0.16 to 0.26 Å outwards.", "The crystal's gap in r²SCAN+U is 2.28 eV, and the vacancy leaves 2.0 empty states in it, about 1.3 eV above the valence band.", "If Fe's charge in the crystal is +2, as was assumed, its vacancy leaves two holes. A U can hold them on single atoms, so relaxations were started with them on chosen atoms, and with none chosen. In the lowest, they go mainly to 2 Fe at 3.9 Å from the empty site. The moment within those atoms' spheres is 2.5 μB, against 3.3 in the crystal. Of the four starts, one ended in that state. The start on 2 Fe at 3.4 Å ended with them on no single atom with a U, 4.28 eV higher, and with a net moment of 4.0 μB in the cell against the lowest's 2.0. The start on 1 Fe at 3.4 Å and 1 Fe at 5.2 Å ended with them on 1 Fe at 3.4 Å and 1 Fe at 3.9 Å, 0.91 eV higher, and with a net moment of 4.0 μB in the cell against the lowest's 2.0. The start with none chosen ended with them on no single atom with a U, 4.28 eV higher, and with a net moment of 4.0 μB in the cell against the lowest's 2.0. No start put a lone hole on a single anion. Other placements may be lower.", "A learned potential (PET-OMat) gave DFT its first guess, and found no other low minimum by pushing the atoms around this vacancy. Three further starting structures for DFT had a new bond between two of the vacancy's anions, or one anion moved into the empty site. One of the first kind gave the lowest form, though those anions moved apart again. Also relaxed: the same site from its first guess, 0.53 eV higher (its largest move is O's 0.21 Å and its highest filled level lies about 0.5 eV above the valence band); the same site from a starting structure with bonded anions, 2.89 eV higher (its largest move is O's 1.41 Å and its shortest new contact is O–O at 1.49 Å); the same site from a starting structure with an anion in the empty site, 3.23 eV higher (its largest move is O's 1.37 Å and its shortest new contact is O–O at 1.51 Å).", "The crystal lies above a mixture that has elemental Fe, so Fe's chemical potential in it may be above the element's, which would raise the energy by as much.", "The remaining notes are on the crystal's structure and ground state.", "The lowest calculated mixture of competing phases rests on the fitted energy of Fe, with which that metal's compounds are usually off by 0.1 eV for each of its atoms, and seldom by over 0.3. Alloys and other metal-rich compounds of Fe are left out in r²SCAN+U, and one of them might lower the mixture."]}, "run_times": {"this_property": ["The learned potential PET-OMat, relaxations of a supercell with a vacancy (63 atoms, 1 defect position): 28 s on 16 vCPUs (Intel Xeon).", "r²SCAN+U relaxation in a fixed cell, 14 runs (2×2×2 k-mesh, spin-polarised): from 38 s (63 atoms, 6 steps) to 7.0 min (63 atoms, 25 steps) on 16 vCPUs, summing to 38 min.", "r²SCAN+U single point, 2 runs (16 atoms, spin-polarised): 15 s (32 k-points) and 19 s (108 k-points) on 4 vCPUs (Intel Xeon).", "r²SCAN+U single point (63 atoms, 3×3×3 k-mesh, spin-polarised): 66 s on 16 vCPUs (Intel Xeon).", "Together these used 10 vCPU-hours.", "Its runs, timed or not, include those on the perfect crystal, but not any shared ones behind its element's energy."]}}